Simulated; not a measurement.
{"formula": "IrO2", "space_group": "P4_2/mnm", "property": "relaxed structure and ground state", "method": {"name": "r²SCANh", "program": "dft", "in_general": "The crystal is relaxed with density functional theory in a plane-wave PAW code, using r²SCANh, a hybrid of r²SCAN with a tenth of exact exchange, with spin. DFT starts from a learned potential's guess (PET-MAD or PET-OMat) where that lies near the starting structure, and from the starting structure too where the guess goes far. A few collinear magnetic orders are tried wherever a moment survives, and the relaxation keeps the starting symmetry unless such an order lowers it. All this is at 0 K, for perfectly ordered crystals, without zero-point energy, spin–orbit coupling, a Hubbard U or long-range dispersion forces. Here r²SCAN relaxes each crystal first and searches its magnetic orders. r²SCANh then relaxes it again on a coarser k-mesh, and its energy is corrected to the usual mesh by the change that r²SCAN shows between the two. That leaves an error of about 2 meV per atom in an insulator, and up to 20 in a metal. Where both functionals give a crystal no moments and a gap of over 0.15 eV, and r²SCAN shows that the coarser mesh displaces its structure, that is corrected in the same way."}, "notes": ["r²SCANh began from r²SCAN's result, and ran on a coarser k-mesh. Its energy is corrected to the usual mesh by the change that r²SCAN shows between the two, which in a metal leaves it uncertain by 5 to 20 meV per atom."], "values": {"volume_Å3_per_atom": 10.56, "density_g_per_cm3": 11.75, "formation_energy_eV_per_atom": -0.92, "band_gap_eV": 0.0, "magnetic_order": "ferromagnetic", "net_spin_moment_μB_per_formula_unit": 0.83, "largest_atomic_spin_moment_μB": 0.37}, "structure": {"cell": {"a": 4.484, "c": 3.152}, "sites": [["Ir", "2a", 0, 0, 0], ["O", "4f", 0.3077, 0.3077, 0]], "relaxed_in": "r²SCANh", "starting_structure": "a measured one from the Crystallography Open Database", "before_relaxation": {"space_group": "P4_2/mnm", "cell": {"a": 4.505, "c": 3.159}, "sites": [["Ir", "2a", 0, 0, 0], ["O", "4f", 0.3077, 0.3077, 0]]}}, "measured": ["Measured at an unlisted temperature: a = 4.505 Å and c = 3.159 Å (Bolzan et al., Acta Crystallographica B, 1997; COD 2101854). The relaxed volume is 1.1% smaller. In the measured cell, the relaxed fractional coordinates put every atom within 0.01 Å of its measured place."], "notes_on_the_results": {"notes": ["Relaxed IrO₂: space group P4_2/mnm, 6 atoms in the primitive cell, 10.56 Å³ per atom, 11.75 g/cm³", "Neighbours: Ir has 6 O (2 at 1.95 and 4 at 1.99 Å) [IrO₆ octahedron, angles 75 to 105°]. O has 3 Ir (1 at 1.95 and 2 at 1.99 Å). The shortest Ir–Ir distance is 3.15 Å.", "Formation energy: −0.920 eV per atom, from fcc Ir (space group Fm-3m) and O₂ molecules.", "Magnetism: ferromagnetic, with a net moment of 0.83 μB per formula unit (μ₀M = 0.305 T). The moments within atomic spheres, whose radii are about 0.4 of each atom's shortest bond and so grow with it, are Ir 0.37, O 0.15 μB. r²SCAN gives smaller moments or none. These came from a start with parallel high spins in r²SCANh, which ended 11 meV per atom below its run from r²SCAN's state, before any atom moved. Opposed spins of that size weren't tried, so they may lie lower.", "The d or f electrons can settle in several states. Started from orbitals that a U had ordered, they end 8 meV per atom lower than from the usual start, before r²SCANh moves any atom, and that state is given. The U itself isn't in the result. In a metal so small a difference may come from the coarse k-mesh, so the other state may be the lower.", "r²SCAN had relaxed the crystal to 10.61 Å³ per atom.", "Band gap (r²SCANh): none, so it is a metal."]}, "run_times": {"this_calculation": ["r²SCAN single point, 19 runs: from 3 s (6 atoms, 300 k-points, light settings) to 25 s (12 atoms, 160 k-points, spin-polarised, light settings) on 4 vCPUs, summing to 2.1 min.", "r²SCAN single point (12 atoms, 192 k-points, spin-polarised, light settings): 5 s on 16 vCPUs (AMD EPYC).", "r²SCAN relaxation, 2 runs (6 atoms, 588 k-points, spin-polarised): 7 s (5 steps) and 7 s (6 steps) on 16 vCPUs (AMD EPYC).", "r²SCAN single point (6 atoms, 300 k-points, spin-polarised, light settings): 13 s on 4 vCPUs (AMD EPYC).", "r²SCAN+U single point, 23 runs: from 4 s (6 atoms, 175 k-points, spin-polarised) to 15 s (6 atoms, 1,408 k-points, spin-polarised) on 4 vCPUs, summing to 2.4 min.", "r²SCAN+U single point, 2 runs (12 atoms, spin-polarised): 5 s (192 k-points, light settings) and 11 s (704 k-points) on 16 vCPUs (AMD EPYC).", "r²SCAN+U search for the lowest filling of the orbitals, 2 runs (spin-polarised, light settings): 7 s (12 atoms, 30 k-points) and 8 s (6 atoms, 54 k-points) on 4 vCPUs (AMD EPYC).", "r²SCANh single point, 4 runs (6 atoms, 250 k-points): from 21 s to 55 s (spin-polarised) on 16 vCPUs (Intel Xeon), summing to 2.2 min.", "PBEsol+U single point (6 atoms, 54 k-points, spin-polarised): 3 s on 4 vCPUs (AMD EPYC).", "r²SCANh relaxation, 2 runs (6 atoms, 250 k-points): 70 s (4 steps) and 1.9 min (spin-polarised, 5 steps) on 16 vCPUs.", "Together these used 1.9 vCPU-hours."]}}